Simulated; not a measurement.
{"formula": "Mn3As", "space_group": "Cmcm", "property": "phonon spectrum", "method": {"name": "harmonic phonons by finite displacements in r²SCAN", "program": "The DFT code for the forces and phonopy 4.13 for the dynamical matrices, with our own scripts for the force constants, their interpolation and the sums", "known_error": "In our tests on crystals that r²SCAN makes magnetic metals, the highest optical frequency at Γ, without any longitudinal shift, was typically 4% from the measured one and at worst 19% (12 crystals), but it gave a stable ferromagnet (hcp Co) a large imaginary mode in two programs. Those tests had phonopy's usual interpolation, and not this one, which hasn't been tested against measurement. It's least sure for the softest sound waves, which it can make too stiff or too soft, and so for the displacements, above all in layers, chains or molecules."}, "notes": ["Those differ slightly, which adds to the error of any difference between the runs, and can by itself fail a check.", "The force constants are from frozen waves at 12 distinct wavevectors, on a superlattice that is at least 10 Å across.", "The electrons are smeared by 0.15 eV, which weakens any anomaly that comes from the Fermi surface.", "The sums over the modes are given whether or not the crystal survives to each temperature, and leave out anharmonicity, thermal expansion, the electrons' part and the spins' part.", "The k-points can move a metal's low modes far: in our tests a denser mesh raised one by half in one metal, and made a large imaginary one real in another.", "An instability that the Fermi surface causes between the calculated wavevectors could be missed, as could a weak one to a uniform strain.", "The Debye temperature is that of a Debye spectrum with the same mean frequency, and can lie far from the usual one, which rests on the sound waves.", "Wavevectors q are in the reciprocal axes of the conventional cell. After ≡ comes the shortest equivalent one.", "The remaining notes are on the crystal's structure and ground state.", "r²SCAN can give a metal moments that are too large, or that the real one lacks, and can choose the wrong order.", "r²SCAN's large moments on Mn made several metals' volumes over 5% too large in our tests."], "structure": {"cell": {"a": 3.846, "b": 16.517, "c": 3.85}, "sites": [["Mn", "4c", 0, 0.0562, 0.25], ["Mn", "4c", 0, 0.4448, 0.25], ["Mn", "4c", 0, 0.8148, 0.25], ["As", "4c", 0, 0.6613, 0.25]], "relaxed_in": "r²SCAN", "starting_structure": "a calculated one from the Materials Project"}, "values": {"has_imaginary_modes": false, "highest_frequency_cm-1": 270, "optical_frequencies_at_gamma_cm-1": [82, 83, 115, 117, 145, 148, 149, 150, 167, 169, 170, 173, 184, 190, 194, 227, 249, 252, 253, 262, 265], "frequencies_at_zone_boundary_cm-1": {"q = (1, 0, 0) ≡ (0, 1, 0)": [40, 40, 68, 68, 92, 93, 119, 121, 145, 145, 147, 166, 169, 172, 175, 190, 194, 214, 220, 240, 250, 251, 264, 265], "q = (1/2, 1/2, 0)": [96, 104, 106, 115, 116, 116, 118, 127, 130, 136, 142, 151, 152, 163, 166, 179, 183, 194, 196, 210, 212, 219, 231, 232], "q = (0, 0, 1/2)": [101, 101, 106, 106, 121, 121, 124, 124, 131, 131, 147, 147, 167, 167, 167, 167, 191, 191, 207, 207, 210, 210, 234, 234], "q = (1/2, 1/2, 1/2)": [104, 104, 106, 106, 129, 129, 131, 131, 138, 138, 143, 143, 150, 150, 203, 203, 211, 211, 216, 216, 254, 254, 270, 270], "q = (1, 0, 1/2) ≡ (0, 1, 1/2)": [107, 107, 108, 108, 114, 114, 121, 121, 139, 139, 157, 157, 165, 165, 168, 168, 177, 177, 207, 207, 221, 221, 230, 230]}, "dispersion_cm-1": {"(ζ, 0, 0)": {"ζ = 0": [0, 0, 0, 82, 83, 115, 117, 145, 148, 149, 150, 167, 169, 170, 173, 184, 190, 194, 227, 249, 252, 253, 262, 265], "ζ = 1/4*": [41, 58, 78, 95, 105, 116, 122, 138, 140, 144, 145, 155, 162, 165, 188, 189, 190, 199, 212, 216, 227, 230, 236, 247], "ζ = 1/2": [95, 104, 108, 115, 115, 116, 118, 128, 130, 138, 140, 150, 152, 165, 166, 177, 183, 194, 197, 210, 210, 223, 226, 234], "ζ = 3/4*": [56, 75, 79, 84, 107, 124, 127, 127, 139, 141, 144, 145, 161, 163, 187, 188, 192, 216, 218, 218, 220, 230, 236, 236], "ζ = 1": [40, 40, 68, 68, 92, 93, 119, 121, 145, 145, 147, 166, 169, 172, 175, 190, 194, 214, 220, 240, 250, 251, 264, 265]}, "(0, ζ, 0)": {"ζ = 0": [0, 0, 0, 82, 83, 115, 117, 145, 148, 149, 150, 167, 169, 170, 173, 184, 190, 194, 227, 249, 252, 253, 262, 265], "ζ = 1/4*": [13, 13, 25, 81, 81, 116, 117, 142, 146, 148, 149, 167, 169, 171, 173, 189, 190, 194, 227, 249, 251, 252, 263, 265], "ζ = 1/2": [25, 25, 50, 77, 77, 117, 119, 128, 146, 146, 148, 168, 168, 171, 174, 190, 194, 198, 226, 247, 250, 251, 263, 265], "ζ = 3/4*": [35, 35, 71, 71, 72, 111, 118, 120, 145, 145, 147, 167, 169, 172, 175, 190, 194, 208, 224, 243, 250, 251, 263, 265], "ζ = 1": [40, 40, 68, 68, 92, 93, 119, 121, 145, 145, 147, 166, 169, 172, 175, 190, 194, 214, 220, 240, 250, 251, 264, 265]}, "(0, 0, ζ)": {"ζ = 0": [0, 0, 0, 82, 83, 115, 117, 145, 148, 149, 150, 167, 169, 170, 173, 184, 190, 194, 227, 249, 252, 253, 262, 265], "ζ = 1/8*": [19, 29, 40, 85, 91, 117, 117, 144, 145, 147, 152, 161, 168, 170, 176, 189, 191, 193, 226, 240, 243, 251, 253, 254], "ζ = 1/4*": [43, 59, 77, 95, 106, 116, 122, 139, 140, 141, 149, 160, 163, 167, 179, 191, 197, 197, 218, 219, 221, 231, 236, 247], "ζ = 3/8*": [72, 85, 106, 107, 119, 120, 127, 127, 132, 132, 140, 159, 160, 172, 176, 185, 187, 197, 204, 207, 211, 218, 228, 241], "ζ = 1/2": [101, 101, 106, 106, 121, 121, 124, 124, 131, 131, 147, 147, 167, 167, 167, 167, 191, 191, 207, 207, 210, 210, 234, 234]}}, "density_of_states": {"bin_width_cm-1": 20, "percent_of_modes": [0, 1, 1, 3, 7, 12, 18, 13, 8, 10, 10, 10, 7, 1]}, "mean_frequency_cm-1": 161, "mean_frequency_by_element_cm-1": {"Mn": 161, "As": 162}, "debye_temperature_of_the_mean_frequency_K": 309, "widest_gap_cm-1": 0, "zero_point_energy_meV_per_atom": 30.0, "vibrational_free_energy_meV_per_atom": {"50 K": 30, "100 K": 26, "200 K": 8, "298 K": -22, "600 K": -156, "1000 K": -393}, "vibrational_entropy_J_per_K_mol_atoms": {"50 K": 2.7, "100 K": 10.7, "200 K": 24.3, "298 K": 33.5, "600 K": 50.4, "1000 K": 63.0}, "isochoric_heat_capacity_J_per_K_mol_atoms": {"50 K": 6.8, "100 K": 16.2, "200 K": 22.1, "298 K": 23.6, "600 K": 24.6, "1000 K": 24.8}, "isochoric_specific_heat_at_298_K_J_per_g_K": 0.394, "mean_on_site_force_constant_N_per_m": {"Mn": 93, "As": 127}, "rms_displacement_along_one_axis_at_298_K_Å": {"Mn": 0.093, "As": 0.08}, "rms_displacement_along_one_axis_at_0_K_Å": {"Mn": 0.047, "As": 0.04}, "rms_displacement_by_axis_at_298_K_Å": {"Mn": {"a": 0.097, "b": 0.084, "c": 0.097}, "As": {"a": 0.083, "b": 0.073, "c": 0.083}}}, "ground_state": {"method": "r²SCAN", "program": "dft", "energy_above_hull_meV_per_atom": 0, "magnetic_order": "antiferromagnetic"}, "notes_on_the_results": {"notes": ["For the interpolation, each force constant is shared among its pair's periodic images, with weights that fall as the seventh power of their distance, and the shares are then adjusted to meet Born and Huang's conditions of rotational invariance and zero stress. That leaves the modes at the superlattice's own wavevectors as they were calculated.", "The zone's boundary is listed only where a wave doubles the cell. The softest mode there has 72% of its kinetic energy on Mn and 28% on As, and moves the atoms mostly along c. Mn moves furthest.", "The spectrum has no gap wider than 6 cm⁻¹.", "The forces are those of its calculated antiferromagnetic order at 0 K.", "The dispersion's lines are in the reciprocal axes of the conventional cell, and run from Γ up to the wave that doubles the primitive cell. A point with * is interpolated, which is least sure for the lowest branches, and can make a real mode imaginary, or an imaginary one real."]}, "run_times": {"this_property": ["r²SCAN single point (8 atoms, 800 k-points, spin-polarised): 1.8 min on 4 vCPUs (AMD EPYC).", "r²SCAN single point, 18 runs (spin-polarised): from 56 s (8 atoms, 800 k-points) to 3.8 min (16 atoms, 400 k-points) on 16 vCPUs, summing to 51 min.", "r²SCAN single point, 9 runs (16 atoms, 400 k-points, spin-polarised): 8 to 10 s each on one H100 GPU, summing to 76 s.", "r²SCAN single point, 7 runs (8 atoms, 800 k-points, spin-polarised): 9.5 to 23 min each on 4 vCPUs, summing to 1.7 h.", "r²SCAN single point, 39 runs (32 atoms, 200 k-points, spin-polarised): 3.2 to 8.5 min each on 16 vCPUs (AMD EPYC), summing to 3.7 h.", "phonopy, phonon spectrum and thermal properties from given force constants (8 atoms): 2 s on 4 vCPUs (AMD EPYC).", "phonopy, phonon spectrum and thermal properties from given force constants (8 atoms): 3 s on 1 vCPU (Intel Xeon).", "phonopy, phonon density of states from given force constants (8 atoms): 1 s on 1 vCPU (Intel Xeon).", "phonopy, phonon dispersion from given force constants (8 atoms): 1 s on 1 vCPU (Intel Xeon).", "Together these used 80 vCPU-hours and 76 s of an H100."]}}